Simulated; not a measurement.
{"formula": "K2SeBr6", "space_group": "P4/mnc", "property": "point defect", "of": {"defect": "interstitial H"}, "method": {"name": "HSE06 supercell at one k-point, with the atoms held where r²SCAN+rVV10 left them after a search in PBEsol, and corrected for its size", "program": "VASP 6.6.1, with our DFT code for the band gap and the permittivities, our DFT code for the step to the valence-band top, and pydefect 0.10.1 for the correction", "known_error": "This sort of defect wasn't checked systematically, but donors' levels deeper than 0.1 eV were 0.3 eV from measured ones on average, and anion vacancies' 0.5 eV. Any check of this hybrid's levels against measurement, here or in the notes, used r²SCAN's step from the supercell's highest filled level to the valence-band top. None was repeated with the hybrid's own step, which is used here. That step is calculated in our DFT code, and is taken to be the same in VASP."}, "notes": ["Charges from +1 to −1 were calculated, in a supercell of 54 atoms whose images lie 10.1 Å apart. There, at one mean-value k-point, away from Γ, VASP relaxed twelve defect structures with PBEsol, and then, with r²SCAN+rVV10, the best at each charge that the defect held. A relaxation stops, often at its first step in the second functional, once it is predicted to gain under 4 meV more in the first or 8 meV in the second, and that gain is counted. One that runs out of steps may have up to 50 meV left. The size correction (after Kumagai and Oba) uses a static permittivity of 7.9 to 10.6 by axis.", "Only its likeliest places were calculated, so a lower one may have been missed. Only the nearest neighbours are listed, so longer bonds may be left out.", "The remaining notes are on the crystal's structure and ground state.", "The gap of a halide in r²SCAN+rVV10 is typically 25 to 35% too narrow, by our tests."], "caution": "Some of these results are doubtful; see the notes after them.", "structure": {"cell": {"a": 7.163, "c": 10.763}, "sites": [["K", "4d", 0, 0.5, 0.25], ["Se", "2a", 0, 0, 0], ["Br", "4e", 0, 0, 0.2403], ["Br", "8h", 0.2053, 0.2957, 0]], "relaxed_in": "r²SCAN+rVV10", "starting_structure": "a calculated one from the Materials Cloud three-dimensional crystals database, as copied in the data set Massive Atomic Diversity"}, "values": {"host_band_gap_eV": 2.48, "stable_charges": [1, -1], "further_charges_may_be_stable": true, "transition_levels": [{"charges": "+1/-1", "above_valence_band_eV": 1.61, "below_conduction_band_eV": 0.86}]}, "ground_state": {"method": "r²SCAN+rVV10", "program": "our DFT code", "energy_above_hull_meV_per_atom": 0, "magnetic_order": "none"}, "notes_on_the_results": {"notes": ["VASP then ran HSE06 on four of the defect's structures and on the perfect cell, with the atoms held. Those are the states that were stable in r²SCAN or might become so, and the hybrid hasn't tested any other charge. The valence-band top is the perfect cell's highest level, moved by HSE06's own step from its k-point to the true top, and the gap of 2.5 eV is HSE06's by our DFT code. The step from the perfect cell's highest filled level to the valence-band top is 0.17 eV, by two HSE06 runs in our DFT code on r²SCAN+rVV10's structures: the perfect supercell at its one k-point, and the crystal's own cell on a k-mesh. Having only one k-point shifts that level, usually downwards through the exact exchange, and counting the step from it cancels that error.", "As the Fermi level rises through the gap, the defect's charge goes from +1 to −1. (+1/−1) lies 1.61 eV above the valence-band top and 0.86 eV below the conduction-band bottom. It takes more than one electron at once, but there the charge 0 lies 0.10 eV higher, so near that a negative U isn't shown.", "Counting from the valence-band top, the study from r²SCAN+rVV10's energies, in the same gap, has (+1/0) at 1.35 eV; (0/−1) unsettled at 1.83 eV. That study's energy at a charge of 0 isn't plain r²SCAN's, whose self-interaction tends to spread a carrier. The trapped electron's energy is taken from its orbital, as calculated in the same structure without that carrier.", "At a charge of +1, it has 2 Br at 1.69 to 1.80 Å. At a charge of −1, it has 1 Se at 1.68 Å and 1 Br at 1.70 Å, and 2 Br atoms have moved 0.6 to 0.8 Å away from it.", "With self-interaction taken out, the study in r²SCAN traps an electron 1.12 eV from the conduction-band bottom, at a charge of 0. Methods can differ by half an eV or more on such a carrier, even on one structure.", "At a charge of −1 at least one starting structure didn't settle, or rearranged the whole cell, and is left out.", "HSE06 often makes so wide a gap too narrow, by a few tenths of an eV or, in the widest, by over 2 eV, so levels may lie further from one edge or both than is given, and one just inside the true gap may be missed.", "Another form of this crystal is 2 meV per atom lower, so this one may be unstable to a distortion that this supercell can't hold."]}, "run_times": {"this_property": ["Our DFT code, r²SCAN single point, 2 runs (18 atoms): 12 s (36 k-points) and 15 s (72 k-points) on 4 vCPUs (AMD EPYC).", "Our DFT code, r²SCAN single point with band energies (18 atoms, 36 k-points, bands at 30 k-points): 11 s on 16 vCPUs (AMD EPYC).", "Our DFT code, r²SCAN single point with band energies (18 atoms, 36 k-points, bands at 13 k-points): 17 s on 4 vCPUs (AMD EPYC).", "Our DFT code, HSE06 single point (18 atoms, 32 k-points): 50 s on 32 vCPUs (Intel Xeon).", "Our DFT code, r²SCAN single point with band energies (18 atoms, 32 k-points, bands at 4 k-points): 13 s on 4 vCPUs (Intel Xeon).", "Our DFT code, r²SCAN DFPT Γ-point phonons, permittivity and Born charges with their ground state (18 atoms, 36 k-points, further k-points of its own for the field's response): 88 s on 16 vCPUs (Intel Xeon).", "pydefect, finite-size charge corrections, 19 runs: 2 to 3 s each on 4 vCPUs (AMD EPYC), summing to 44 s.", "Our DFT code, HSE06 single point of the perfect supercell for the step to the valence-band top (54 atoms, 1 k-point): 12 s on 16 vCPUs (Intel Xeon).", "Our DFT code, HSE06 single point with band edges for the step to the valence-band top (18 atoms, 48 k-points): 12 s on 16 vCPUs (Intel Xeon).", "Its runs, timed or not, include those on the perfect crystal, and the semilocal search for the defect's structures."]}}